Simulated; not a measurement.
{"formula": "TlBa2PuF8", "space_group": "I-4m2", "property": "relaxed structure and formation energy", "method": {"name": "r²SCAN", "program": "dft", "known_error": "On compounds of Pa to Cm in our tests, with or without rVV10, it missed over 50 measured formation enthalpies by 0.07 to 0.08 eV per atom and 147 volumes by 2.2% on average."}, "notes": ["A learned potential took the relaxation's first steps, and DFT finished it. No distortion of lower symmetry was looked for, except any that an order of spins or orbitals brings, so the crystal may be unstable against one.", "The hull is built from a list of measured and predicted phases of these elements, in the same method. Most of those were relaxed by a learned potential and then loosely by DFT, which in a few left the potential's cell as it was.", "In our tests the cohesive energies of Th to Cm missed by up to 1 eV per atom.", "Without spin–orbit coupling, which lowers free atoms of Tl, Pb, Bi and Po, the cohesive energy is too high.", "The density takes Pu's mass number as 244.", "A label such as Ba1 counts that element's sites, in the structure's order.", "Our list of phases has no other structure of this formula, so none was compared.", "A partly filled 5f shell has several states in r²SCAN, and a calculation can end in one that is up to 0.1 eV per atom above the lowest, with another gap and another ranking of the magnetic orders.", "The moments on plutonium are the spins alone, without the orbital moment, which opposes the spin and is usually as large or larger. The real moments on plutonium, and their order, may be quite different, or they may vanish. With five 5f electrons plutonium's real moment is about 1 μB at most, and with six it is zero, so a larger spin here doesn't mean a larger real moment.", "Plutonium has no stable isotope, so this crystal is radioactive.", "r²SCAN can choose the wrong magnetic order, or give one to a crystal that really has none."], "values": {"formation_energy_eV_per_atom": -3.782, "energy_above_hull_meV_per_atom": 22, "cohesive_energy_eV_per_atom": 5.15, "band_gap_eV": 0.92, "gap_is_direct": false, "least_direct_gap_eV": 0.95, "density_g_per_cm3": 6.45, "volume_Å3_per_atom": 18.76, "magnetic_order": "ferrimagnetic", "kind_of_order_is_decided_in_this_method": true, "net_moment_μB_per_formula_unit": 0.0, "dimensions_of_bonding": 3, "is_polar": false, "nearest_neighbours_Å": {"Pu–F": 2.42, "Ba–F": 2.67, "Tl–F": 2.79}, "neighbours": {"Tl": "8 F at 2.79 Å [TlF₈ cube]", "Ba1": "8 F at 2.68 Å [BaF₈ cube]", "Ba2": "8 F at 2.67 Å [BaF₈ cube]", "Pu": "8 F at 2.42 Å [PuF₈ cube]", "F": "1 Pu at 2.42 Å, 2 Ba at 2.67 and 2.68 Å and 1 Tl at 2.79 Å"}, "lowest_mixture_of_other_formulas": [{"formula": "BaF2", "space_group": "Fm-3m", "share_of_atoms": 0.5, "formation_energy_eV_per_atom": -4.183, "structure_is_from": "the Materials Project"}, {"formula": "PuF3", "space_group": "P6_3cm", "share_of_atoms": 0.333, "formation_energy_eV_per_atom": -4.194, "structure_is_by_analogy": true}, {"formula": "TlF", "space_group": "Pbcm", "share_of_atoms": 0.167, "formation_energy_eV_per_atom": -1.882, "structure_is_from": "the Materials Project"}], "energy_above_that_mixture_meV_per_atom": 22}, "structure": {"cell": {"a": 6.043, "c": 12.329}, "sites": [["Tl", "2a", 0, 0, 0], ["Ba", "2b", 0, 0, 0.5], ["Ba", "2c", 0, 0.5, 0.25], ["Pu", "2d", 0, 0.5, 0.75], ["F", "16j", 0.2236, 0.2594, 0.638]], "relaxed_in": "r²SCAN", "before_relaxation": {"source": "a calculated one from the Alexandria database", "space_group": "I-4m2", "cell": {"a": 6.114, "c": 12.461}, "sites": [["Tl", "2a", 0, 0, 0], ["Ba", "2b", 0, 0, 0.5], ["Ba", "2c", 0, 0.5, 0.25], ["Pu", "2d", 0, 0.5, 0.75], ["F", "16j", 0.2227, 0.2602, 0.6384]]}}, "notes_on_the_results": {"notes": ["Through its 8 F, Tl shares edges with 8 Ba and 4 Pu. Through its 8 F, each Ba shares edges with 4 Tl, 4 Ba and 4 Pu. Through its 8 F, Pu shares edges with 4 Tl and 8 Ba.", "The formation energy is relative to hcp Tl, bcc Ba, distorted δ-Pu (not its usual form, antiferromagnetic in r²SCAN, unlike the real metal) and F₂ molecules.", "Its opposed Pu moments are equal, as in an antiferromagnet, and it counts as ferrimagnetic only because the cell that was calculated lacks the symmetry that relates their sites in the structure that is given.", "In its magnetic order, a distortion shifts atoms by up to 0.03 Å, which is averaged out in the structure that is given. Before that averaging, Pu has 8 F (4 at 2.40 and 4 at 2.43 Å).", "The band gap runs from the top of the valence bands in the spin of the positive moments to the bottom of the conduction bands in the other. Its gap is called direct or indirect in the zone of the magnetic cell, which is twice as large as the crystal's primitive cell and folds its bands. r²SCAN puts the filled 5f levels of plutonium too high and the empty ones too low, so the real gap may be much wider than r²SCAN's, as it was by 1.5 to 2 eV in our tests of three dioxides. The calculation leaves out spin–orbit coupling, which may narrow or close its gap. In our tests on 202 insulators with thallium, it took 0.15 eV off the gap in the median, and up to 1.0.", "Its bands and formation energy have no values with spin–orbit coupling, since the further runs for that didn't find the crystal's gap again, even without the coupling. In r²SCAN their gaps are 0.83 eV with it and 0.69 eV without it, on their own k-mesh."]}, "run_times": {"relaxation_and_ground_state": ["The learned potential PET-OMat, first guess at the structure, which DFT may not use (12 atoms): 16 s on 4 vCPUs (AMD EPYC).", "r²SCAN single point, 4 runs (12 atoms, spin-polarised): from 23 s (75 k-points) to 68 s (6×6×6 k-mesh) on 4 vCPUs (Intel Xeon), summing to 2.7 min.", "r²SCAN single point, 4 runs (24 atoms, 64 k-points, spin-polarised, light settings): 25 to 62 s each on 16 vCPUs (Intel Xeon), summing to 3.0 min.", "r²SCAN relaxation, 5 runs (spin-polarised): from 40 s (12 atoms, 200 k-points, 2 steps) to 12 min (24 atoms, 98 k-points, 6 steps) on 16 vCPUs (Intel Xeon), summing to 32 min.", "r²SCAN single point with band energies, 3 runs (24 atoms, spin-polarised): from 3.4 min (30 k-points, bands at 17 k-points) to 6.6 min (98 k-points, bands at 107 k-points) on 16 vCPUs (Intel Xeon), summing to 15 min.", "r²SCAN+SOC single point with band energies, 2 runs (24 atoms, 30 k-points): 10 min (bands at 17 k-points) and 31 min (with a search for the band edges over many further k-points) on 16 vCPUs (Intel Xeon).", "Together these used 25 vCPU-hours."]}}